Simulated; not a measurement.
{"formula": "ScCo2B2C", "space_group": "I4/mmm", "property": "optical response and colour of a metal", "method": {"name": "r²SCAN", "program": "dft", "known_error": "In our tests on 21 metals, its reflectance near 633 nm missed the measured one by 4 percentage points in the median, but by 19 to 28 in copper, TiN and AuAl₂, and in an earlier test by 38 in VN."}, "notes": ["The spectrum is that of independent particles, without local fields or spin–orbit coupling. The free electrons' damping isn't calculated, but taken as 0.1 eV. The transitions between bands are smeared by 0.1 eV, and their lifetimes, which would smooth peaks and dips, are left out.", "A reflectance is a flat surface's at normal incidence, and the colour is that of its mirror reflection in daylight. They and ε are means over polarisations. The film is free-standing and has that mean ε, and the sunlight is AM1.5G. The sphere is far smaller than the wavelength, and a value for a range is a mean over photon energy.", "These are the figures of the magnetic order that is given, and can change much with that order. The plasma energy and colour can be far off if the moments are false.", "The lowest plasmon is taken as the first energy at which ε₁ rises through zero with an ε₂ under 2, or under 5 if that zero is sharp. The strongest peak of energy loss can lie far higher. Over 8 eV ε₁ often grazes zero, so the plasmon can be many eV wide, and another zero could have counted. Its energy hasn't been tested against measurement.", "The remaining notes are on the crystal's structure and ground state.", "r²SCAN puts the magnetic metals Cr, Fe and Co too low in energy beside many of their compounds, so one that has been made can seem unstable, most of all where that element is among its competing phases.", "r²SCAN can give a metal moments that are too large, or that the real one lacks, and can choose the wrong order."], "values": {"unscreened_plasma_energy_of_free_electrons_eV": 3.04, "least_unscreened_plasma_energy_over_polarisations_eV": 1.98, "polarisation_of_plasmon_and_onset": "across c", "lowest_plasmon_eV": 20.03, "interband_onset_eV": null, "reflectance_percent": {"450 nm": 48, "550 nm": 59, "633 nm": 60, "650 nm": 59}, "permittivity_at_633_nm": {"ε1": -1.2, "ε2": 28}, "interband_ε2": {"0.5 eV": 22, "0.75 eV": 42, "1 eV": 40, "1.25 eV": 37, "1.5 eV": 30, "2 eV": 27, "3 eV": 9.9, "5 eV": 7.7}, "plasmonic_quality_−ε1/ε2_at_633_nm": 0.04, "colour_CIELAB": {"L*": 81, "a*": -2, "b*": 9, "C*": 10}, "sunlight_absorbed_by_an_opaque_piece_percent": 42, "daylight_through_a_10_nm_film_percent": 21, "width_of_hyperbolic_range_eV": 0.0, "absorption_of_a_small_sphere_in_water_um2_per_um3": {"400 to 700 nm": 17, "700 to 1350 nm": 4.1}, "mean_interband_ε2_from_800_to_2500_nm": 36}, "structure": {"cell": {"a": 3.335, "c": 10.738}, "sites": [["Sc", "2a", 0, 0, 0], ["Co", "4d", 0, 0.5, 0.25], ["B", "4e", 0, 0, 0.3612], ["C", "2b", 0, 0, 0.5]], "relaxed_in": "r²SCAN", "starting_structure": "a calculated one from the Alexandria database"}, "ground_state": {"method": "r²SCAN", "program": "dft", "energy_above_hull_meV_per_atom": 52, "magnetic_order": "antiferromagnetic"}, "notes_on_the_results": {"notes": ["The free electrons' plasma energy is 3.04 eV (3.4 across c and 2.0 along c). The plasmon is given for light polarised across c, where the crystal conducts best. That polarisation's ε₁ first rises through zero at 0.47 eV, but with an ε₂ of 36 that is too damped to count as a plasmon. The lowest zero that is sharp, or has little loss, is the plasmon at 20.03 eV.", "Up to 8 eV, the mean ε₂ of the transitions between bands has a local peak of 43 at 0.9 eV. For light polarised across c, the ε₂ of the transitions between bands is already over 1 at 0.3 eV, the lowest energy that is looked at, so no onset is given. A clear window, in which it stays under 1 just above the plasmon, is looked for only where the plasmon lies under 5 eV.", "At 633 nm, depending on the polarisation, it reflects 59% across c and 61% along c, a contrast of 2 points.", "The absorption of a small sphere of it in water has no strong, clear peak between 0.5 and 5 eV, but rises to 63 μm² per μm³ by 5 eV. The sphere's plasmon needs ε₁ near −3.5 and a small ε₂.", "From 2.81 eV to 4.12 eV, ε₁ is negative for one polarisation and positive for another, and that is the widest of several such stretches. But to count as hyperbolic it has to be larger in size than ε₂ in both, and no such range is 0.05 eV wide. Within that stretch it comes nearest at 3.16 eV, where ε is 3.4 + 9.9i across c and −4.5 + 11i along c."]}, "run_times": {"this_property": ["r²SCAN single point with independent-particle optics (12 atoms, 726 k-points, 363-point k-mesh for the optics, 127 bands, k·p interpolation between the k-points, spin-polarised): 49 s on 16 vCPUs (AMD EPYC)."]}}